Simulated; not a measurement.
{"formula": "KBS2", "space_group": "R-3c", "property": "large polarons", "method": {"name": "r²SCAN, by Fröhlich's model and Feynman's solution of it, from the band masses, the Born charges and the vibrations at Γ", "program": "dft", "known_error": "In our tests on six simple semiconductors and halides, the electrons' coupling lay within 20% of the value that follows from measurements in five (listed by Devreese, arXiv:cond-mat/0004497) and was half of it in CuCl (whose measured phonon we took from memory), and holes, edges of d or f bands and compounds of Pb, Bi or Po weren't tested."}, "notes": ["Masses are in electron masses, at the polar phonons' energy from each band edge, and α is the Fröhlich coupling. The model leaves out short-range forces, which can trap a carrier whatever its α.", "Here k is in the reciprocal vectors of the cell that is given.", "The remaining notes are on the crystal's structure and ground state.", "The gap in r²SCAN is typically 20 to 30% too narrow, by our tests."], "structure": {"cell": {"a": 15.622, "c": 8.484}, "sites": [["K", "18e", 0.4509, 0, 0.25], ["B", "18e", 0.1152, 0, 0.25], ["S", "18e", 0.2285, 0, 0.25], ["S", "18e", 0.8806, 0, 0.25]], "relaxed_in": "r²SCAN", "starting_structure": "a measured one from the Crystallography Open Database"}, "values": {"electron_frohlich_coupling": null, "electron_polaron_binding_meV": null, "electron_polaron_mass_m_e": null, "hole_frohlich_coupling": 4.45, "hole_polaron_binding_meV": 103, "hole_polaron_mass_m_e": 4.0, "mean_longitudinal_polar_phonon_meV": 23}, "ground_state": {"method": "r²SCAN", "program": "dft", "energy_above_hull_meV_per_atom": 0, "magnetic_order": "none"}, "notes_on_the_results": {"notes": ["ε∞ is 3.35 and ε₀ is 6.19, and 1/ε∞ − 1/ε₀, as a mean over directions, is 0.140. The longitudinal polar modes that screen most lie between 10 and 114 meV. One mean stands for them only roughly.", "Electrons, at a point near k = (0.33, 0, 0.13): the conductivity mass is 2.7, and α uses ⟨√m⟩² = 3.0. Summed over the polar modes, α is 6.50, and with a mean phonon of 22 meV the length √(ħ/2mω) is 7.5 Å. The polaron is bound by 166 meV, and its mass is 43. With the band's anisotropy, the coupling adds to the polaron's mass, to first order, as α = 8.08 would in a round band. By direction and band, the masses run from about 1.5 to 20 or more, so one mass stands for them only roughly. The polaron's binding and mass are unsure, since so strongly coupled a carrier may well trap itself and hop, which a large polaron's model doesn't describe. None of these numbers for the electrons counts as a value, since in some directions their band turns back short of the energy at which its mass is fitted, so that the fitted masses jump from one direction to the next.", "Holes, at Γ: the conductivity mass is 1.2, and α uses ⟨√m⟩² = 1.3. Summed over the polar modes, α is 4.45, and with a mean phonon of 22 meV the length √(ħ/2mω) is 11.6 Å. The polaron is bound by 103 meV, and its mass is 4.0. By direction and band, the masses run from about 0.85 to 4.3 or more, so one mass stands for them only roughly.", "Each band within 0.12 eV of an edge is calculated out to 0.4 Å⁻¹ from it, and interpolated smoothly between the calculated directions. The conductivity mass is from the carriers' mean squared speed in those bands, by Boltzmann's weights. Their kT is set to two fifths of the phonons' energy, so that a parabolic band's current would be carried at that energy.", "For the coupling and the range of masses, a band is taken as a parabola in each direction, which understates α and the polaron's mass where it flattens further out. Where it doesn't reach the phonons' energy, the parabola is fitted where it comes nearest to that, and is rough. In the coupling, a split-off band counts by its Boltzmann factor at 300 K, or is left out if it's over 0.04 eV away and flat in some direction. A polaron's mass is the conductivity mass times the factor that Feynman's whole solution gives for the ellipsoid that best fits its band."]}, "run_times": {"this_property": ["r²SCAN DFPT Γ-point phonons, permittivity and Born charges with their ground state (24 atoms, 3×3×3 k-mesh, further k-points of its own for the field's response): 48 s on 16 vCPUs (AMD EPYC).", "r²SCAN single point with band energies, 2 runs (24 atoms, 3×3×3 k-mesh): 11 s (bands at 56 k-points) and 26 s (bands at 204 k-points) on 16 vCPUs (AMD EPYC).", "r²SCAN single point with band energies (24 atoms, 3×3×3 k-mesh, bands at 1 k-point): 10 s on 4 vCPUs (AMD EPYC).", "Together these used 23 vCPU-minutes."]}}